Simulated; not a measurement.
{"fragment": "MoCl5", "formula": "MoCl5", "covered_by": "CH3*, 4 in the cell, or 3.6 a nm²", "face": "Mo(110)", "about": "Part of a network of reactions for the thermal atomic layer deposition of Mo on itself. The slab was cut from the crystal at rev-vdW-DF2's lattice (a = 3.149 Å), and is 6.7 Å thick, with its lowest 50% of atoms held. In rev-vdW-DF2's tests of this slab with Cl, CO and an adatom, a finer k-mesh than the energies' moved an energy of adsorption by up to 0.03 eV (1.5%), a wider cell (where the site was the same) by 0.02 eV (0.8%), and more held layers by 0.02 eV (0.9%), where the percentages are of those energies' mean size. ", "method": "Plane-wave PAW DFT in our DFT code. rev-vdW-DF2 made the structures and vibrations, from starts that learned potentials proposed, and r²SCAN+rVV10, optB88-vdW and RPBE are single points on those structures. optB88-vdW is close kin to rev-vdW-DF2, so their agreement shows little. RPBE has no dispersion, so it binds large fragments too weakly, to the slab and to each other. A star marks what is adsorbed. Energies are electronic, with no zero-point energy unless they say so. PET-MAD ran with D3 dispersion. The slab is Mo64, with its lowest 32 atoms held, in a cell of 1.12 nm² by 25 Å, with a dipole correction. Its k-mesh is 2×2 shifted for structures and 3×3 for energies, which are extrapolated from a Gaussian smearing of 0.2 eV. Each energy had a search for lower electronic states. rev-vdW-DF2's also tested for a magnet, and the other methods have spin only where it found one. In a bond or a structure the slab's atoms are marked (s) and the layer's (l), and z is from the slab's highest atom under the layer alone. Atoms count as bonded within 1.22 times the sum of their covalent radii plus 0.1 Å, and hollows of different stacking aren't told apart. Wavenumbers are with the slab held still, so by the reduced mass the stretch of a bond to one of its atoms is too low, by up to about half where that atom is much the lighter. The layer is held still too, so the stretch of a heavy atom's bond to one of its light atoms can be several times too low. The layer's copies are spectators, and whatever the equation names is added to them. Every structure has that same count, which stay whole on the slab but are arranged anew, and its energy is taken against the layer alone, as its own search arranged it, which needn't be the lowest way. What is added can squeeze the spectators into the rest of a small cell, which can cost more than on a wide face at this coverage. Only a metal atom that is added, bare or in a complex, may bond to spectators, and not if one of its ligands is their like. Any other bond to one counts as another species, and so as another step. Whether such a layer would form, or last at a process's temperature, isn't tested here.", "the_layer_alone_in_rev-vdW-DF2": {"copies_by_their_bonds": {"C to 3 Mo": 4}}, "known_errors": ["Against 9 binding energies of H, O and small molecules on Ru, Rh and Ir, derived from measurements, the mean absolute error was 0.33 eV (29% of the mean size) in rev-vdW-DF2, 0.49 (43%) in r²SCAN+rVV10, 0.33 (29%) in optB88-vdW and 0.29 (25%) in RPBE. In rev-vdW-DF2, all of them were too strong. RPBE's error is mostly that of NH₃ and two alkanes, which it binds too weakly or not at all. In rev-vdW-DF2, 7 differences between them of over 0.2 eV (0.61 on average) were 25% off, and 100% had the right sign. So rev-vdW-DF2 missed our pass mark (0.2 eV and 25%, with differences under 50% off and 85% right in sign). Trends between faces are barely tested. No measured case had a halogen, a precursor or a large ligand, or was on Mo or a compound.", "In all 26 whole reactions that were checked against tabulated enthalpies (of metal halides, carbonyls and RuO₄), all four methods put the way from the gaseous precursor to the film too far uphill, by a mean 1.6 to 1.9 eV a molecule (47% to 57% of the mean size). Their spread doesn't show this error, and how it's shared among the steps is unknown.", "That check is of clean faces. Among spectators only two values were checked, water's binding among O on Ru and CO's barrier to burning among O on Rh (with 0.44 of a layer, against the measured 0.5), and the mean absolute error was 0.18 eV (20% of the mean size) in rev-vdW-DF2, 0.33 (37%) in r²SCAN+rVV10, 0.18 (21%) in optB88-vdW and 0.27 (30%) in RPBE. These are too few for a pass.", "A lower arrangement may exist. A fragment that is no step's reactant has seldom had such a start.", "Of 161 random states and tops on covered faces, a search twice as long from another seed found one lower by over 0.1 eV for 29 (18%), by 1.12 eV at most, and only a higher one for 25. It found one for 1 of the 2 that had none.", "In 14 random cases with no spin in the narrower cells, VASP's r²SCAN+rVV10 gave the saddles' heights over their two ends within 0.008 eV of this program's on average (1.0% of their mean size), and 0.04 eV at worst."], "search": "The learned potential PET-MAD relaxed 56 starts, and then 48 changes to the lowest. The starts brought the free molecule down onto the layer or into a hole in it, or took its poses from the clean face, so a lower form may lie behind a barrier. Some were set aside, as it broke up (15 starts). Another learned potential relaxed the lowest again. DFT relaxed 6 of the proposed structures.", "reaction": "MoCl5(g) → MoCl5*", "its_energy_eV": {"covered": {"rev-vdW-DF2": -6.24, "r²SCAN+rVV10": -6.69, "optB88-vdW": -6.26, "RPBE": -3.96, "range": "2.73 eV, 47% of their mean size (0.45 eV without RPBE)", "signs": "agree"}, "clean": {"rev-vdW-DF2": -6.33, "r²SCAN+rVV10": -6.95, "optB88-vdW": -6.17, "RPBE": -4.09}}, "rise_from_the_clean_face_eV": {"rev-vdW-DF2": 0.09, "r²SCAN+rVV10": 0.26, "optB88-vdW": -0.09, "RPBE": 0.13, "range": "0.35 eV, 246% of their mean size (0.35 eV without RPBE)", "signs": "differ"}, "in_rev-vdW-DF2": {"bonded": "Mo to 4 Mo; Cl to 1 Mo (×3); Cl to 3 Mo", "bonded_on_the_clean_face": "Mo to 4 Mo; Cl to 3 Mo (×4)", "bonds_to_the_slab_Å": {"Mo1–Mo(s)": [2.54, 2.87, 3.01, 3.14], "Cl2–Mo(s)": [2.45], "Cl3–Mo(s)": [2.46], "Cl4–Mo(s)": [2.45, 2.57, 2.59], "Cl5–Mo(s)": [2.44]}, "own_bonds_Å": {"Mo1–Cl2": 2.45, "Mo1–Cl3": 2.41, "Mo1–Cl5": 2.48, "Mo1–Cl6": 2.36}, "bader_charge_e": -1.78, "bader_charges_e": {"Mo1": 1.02, "Cl2": -0.56, "Cl3": -0.55, "Cl4": -0.58, "Cl5": -0.56, "Cl6": -0.55}, "work_function_eV": {"the_layer_alone": 3.9, "with_it": 4.94}, "wavenumbers_cm-1": "43 64 74 82 121 127 141 156 161 169 204 218 224 256 262 271 281 335", "to_the_nearest_spectators_Å": ["Cl4–H(l) 2.68", "Cl3–H(l) 2.87", "Cl5–H(l) 2.88"], "structure_Å": "Mo1 0.00 0.00 2.21; Cl2 -1.95 1.46 2.51; Cl3 1.40 1.95 2.47; Cl4 -2.42 -1.91 1.90; Cl5 2.11 -1.27 2.47; Cl6 -0.48 -0.86 4.35; Mo(s) 1.86 -1.02 0.06; Mo(s) 1.02 1.61 0.06; Mo(s) -0.81 -1.10 0.06; Mo(s) -1.71 1.54 0.07; Mo(s) -2.67 -3.67 0.01; Mo(s) -3.60 -1.06 -0.07; H(l) -2.90 -4.52 2.28; H(l) 4.17 1.21 2.35; H(l) 3.37 -3.86 2.41"}, "doubts": ["Some of these results are doubtful; see the notes after them."], "notes_on_the_results": {"doubts": ["MoCl5* is 0.26 eV higher in rev-vdW-DF2 in the lowest pose found with no bond past the usual limit.", "In rev-vdW-DF2 1 of 6 starts of MoCl5* didn't stay as they were. The lowest of those became MoCl4* + Cl*, 0.26 eV above the given state, which may be short-lived.", "On PET-MAD 15 of 56 starts of MoCl5* broke up, so it may split where it reaches the slab, as most of those starts put it in a ready hole in the layer. Its state is only the lowest that stayed whole.", "In rev-vdW-DF2 2 of 4 starts of MoCl5* on the clean face didn't stay as they were. The lowest of those became MoCl* + 4 Cl*, 1.61 eV below the given state, which may be short-lived.", "On PET-MAD 62 of 64 starts of MoCl5* on the clean face broke up, so it may split as it lands. Its state is only the lowest that stayed whole."]}, "run_times": ["a search for a fragment's layers with the learned potential PET-MAD (128 atoms): 2,259 s on 16 vCPUs (AMD EPYC).", "anneals by molecular dynamics, and relaxations with a learned potential, and not DFT (80 atoms): 125 s on one shared H100.", "relaxations with a learned potential, and not DFT, 2 runs (80 to 86 atoms): 1 to 2 s each on one shared H100.", "rev-vdW-DF2 relaxation of a slab in our DFT code, 10 runs (80 to 86 atoms): 47 to 864 s each on 16 vCPUs (AMD EPYC, Intel Xeon).", "rev-vdW-DF2 single point on a slab in our DFT code, with a search for lower electronic states, 6 runs (80 to 86 atoms): 32 to 1,850 s each on 16 vCPUs (AMD EPYC, Intel Xeon).", "a search for a fragment's poses with the learned potential PET-MAD (70 atoms): 334 s on 16 vCPUs (AMD EPYC).", "a search for a fragment's poses among spectators with the learned potential PET-MAD (86 atoms): 686 s on 16 vCPUs (Intel Xeon).", "r²SCAN+rVV10 single point on a slab in our DFT code, with a search for lower electronic states, 4 runs (80 to 86 atoms): 126 to 648 s each on 16 vCPUs (AMD EPYC, Intel Xeon).", "optB88-vdW single point on a slab in our DFT code, with a search for lower electronic states, 4 runs (80 to 86 atoms): 44 to 704 s each on 16 vCPUs (AMD EPYC, Intel Xeon).", "RPBE single point on a slab in our DFT code, with a search for lower electronic states, 4 runs (80 to 86 atoms): 36 to 188 s each on 16 vCPUs (AMD EPYC, Intel Xeon).", "rev-vdW-DF2 force constants of an adsorbate by finite differences in our DFT code (86 atoms): 1,243 s on 16 vCPUs (AMD EPYC).", "rev-vdW-DF2 relaxation with a molecule's height held in our DFT code, with the learned potential PET-MAD choosing the steps (86 atoms): 753 s on 16 vCPUs (Intel Xeon)."]}